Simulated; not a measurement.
{"formula": "Sn2Mo15S19", "space_group": "P6_3/m", "property": "orbital make-up of the electronic states", "method": {"name": "r²SCAN, with Löwdin's projections of the states", "program": "our DFT code", "known_error": "In our tests on 61 crystals, our DFT code and VASP agreed within 0.05 eV on a centre and 1 point on a share nine times in ten, but another choice of orbitals often changes a share by 10 to 60% of itself, and typically moves a centre by 0.1 eV, or by 0.3 for an early metal's d and 0.7 for a metal's p."}, "notes": ["Our DFT code projects the states on free atoms' orbitals, made orthogonal by Löwdin's method, and our own script averages over energy, so counts and shares are approximate.", "A shell's centre is the mean energy of the middle 80% of its filled states, over all its element's atoms, and its marks are the means around their 10% and 90% points. Its count includes its share of the bonds, so a formally empty shell has one too.", "Energies are from the Fermi level, and states are counted down to −17 eV. A shell may have gaps between its marks, so its centre is a mean and needn't be a level. Weight in a distant band can pull a mark far out, and the centre too.", "Densities of states are of both spins, and are converged to about 5%, except beside narrow peaks and in dips. Those at the Fermi level are averaged over about 0.1 eV, so beside a steep edge they take in its tail.", "The rest of the states lies in shells that aren't named, such as most elements' outer s, or in no orbital, as between the atoms. Most metals' empty p shells aren't projected on, so their neighbours' counts and shares take in part of that weight.", "These states are calculated without spin–orbit coupling, which would split Sn 5p."], "caution": "The crystal's structure or ground state is in some doubt; see the notes after the results.", "values": {"filled_shells": {"Sn 5s": {"electrons_per_atom": 1.9, "centre_eV": -6.26, "lower_mark_eV": -8.7, "upper_mark_eV": -2.6}, "Sn 5p": {"electrons_per_atom": 1.5, "centre_eV": null, "lower_mark_eV": null, "upper_mark_eV": -0.6}, "Mo 4d": {"electrons_per_atom": 5.1, "centre_eV": -2.57, "lower_mark_eV": -6.8, "upper_mark_eV": -0.4}, "S 3p": {"electrons_per_atom": 4.5, "centre_eV": -3.66, "lower_mark_eV": -5.7, "upper_mark_eV": -1.2}}, "states_at_the_fermi_level_per_eV_per_atom": 0.43, "mean_states_per_eV_per_atom_in_ranges_from_the_fermi_level": {"−1.5 to 0 eV": 0.78, "−0.3 to 0 eV": 0.71, "0 to 0.3 eV": 0.36, "0 to 1.5 eV": 0.19}, "shares_at_the_fermi_level_percent": {"Mo 4d": 65, "S 3p": 28, "Sn 5p": 3, "the rest": 4}, "states_at_the_fermi_level_per_eV_per_atom_of_its_element": {"Sn 5s": 0.028, "Sn 5p": 0.21, "Mo 4d": 0.67, "S 3p": 0.22}}, "structure": {"cell": {"a": 9.333, "c": 18.998}, "sites": [["Sn", "4f", "1/3", "2/3", 0.1002], ["Mo", "6h", 0.5066, 0.1595, 0.25], ["Mo", "12i", 0.0177, 0.8462, 0.5596], ["Mo", "12i", 0.1776, 0.4957, 0.6335], ["S", "4e", 0, 0, 0.1576], ["S", "4f", "1/3", "2/3", 0.5359], ["S", "6h", 0.3499, 0.3072, 0.25], ["S", "12i", 0.0089, 0.629, 0.6419], ["S", "12i", 0.039, 0.7165, 0.0508]], "relaxed_in": "r²SCAN", "starting_structure": "a calculated one from the Materials Project"}, "ground_state": {"method": "r²SCAN", "program": "our DFT code", "energy_above_hull_meV_per_atom": 46, "magnetic_order": "ferromagnetic", "kind_of_order_is_decided_in_this_method": false}, "notes_on_the_results": {"notes": ["Part of Sn 5p lies far down, among the s bands, which pull its lower mark down to −12.1 eV, and can pull its centre too, which comes out at −4.28 eV, so neither is given as a value.", "Within 1.5 eV of the Fermi level the density of states, per eV and atom and averaged over about 0.1 eV, is highest (1.00) at −0.70 eV. It stays above half of that from −1.38 to −0.03 eV. Unaveraged, it is under 0.002, as in a gap or a very light band, from about +0.34 to +0.79 eV.", "The remaining notes are on the crystal's structure and ground state.", "The magnetic order is undecided, since the lowest states are too close to rank with confidence. DFT often gives a metal weak moments that the real one lacks, so this one's may not be real.", "The ground state's Fermi level lies about 0.3 eV below a gap of about 0.5 eV, with 8 holes between them for every 72 atoms."]}, "run_times": {"this_property": ["Our DFT code, r²SCAN single point with density of states (72 atoms, 75 k-points, 256-point k-mesh for the density of states, spin-polarised): 13 min on 16 vCPUs (AMD EPYC)."]}}